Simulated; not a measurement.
{"formula": "Ba2Rh5Si4", "space_group": "Fmmm", "property": "electric field gradients and quadrupole couplings", "method": {"name": "r²SCAN", "program": "dft", "known_error": "In our tests on 74 crystals, 83 quadrupole couplings of various elements lay typically 10% from the measured ones, and within 25% four times in five, though small ones can be far off."}, "notes": ["The gradients are for atoms at rest. Vzz is the tensor's principal value of largest size. A coupling is the size of eQVzz/h, for the isotope's tabulated quadrupole moment Q (Stone, IAEA, INDC(NDS)-0833, 2021). A site's number counts its element's sites in the structure's order."], "caution": "Some of these results are doubtful; see the notes after them.", "structure": {"cell": {"a": 5.841, "b": 10.604, "c": 13.384}, "sites": [["Ba", "8i", 0, 0, 0.3662], ["Rh", "4a", 0, 0, 0], ["Rh", "8e", 0.25, 0.25, 0], ["Rh", "8f", 0.25, 0.25, 0.25], ["Si", "16m", 0, 0.1653, 0.1266]], "relaxed_in": "r²SCAN", "starting_structure": "a calculated one from the Alexandria database"}, "values": {"sites": {"Ba": {"Vzz_1e21_V_per_m2": 16.0, "asymmetry": 0.81, "Vzz_axis": "along c (towards a neighbouring Ba)", "isotope": "137Ba", "quadrupole_coupling_size_MHz": 91.2, "highest_NQR_line_MHz": 50.4}, "Rh1": {"Vzz_1e21_V_per_m2": -2.51, "asymmetry": 0.58}, "Rh2": {"Vzz_1e21_V_per_m2": -3.84, "asymmetry": 0.05}, "Rh3": {"Vzz_1e21_V_per_m2": -3.48, "asymmetry": 0.88}, "Si": {"Vzz_1e21_V_per_m2": -2.82, "asymmetry": 0.68}}}, "ground_state": {"method": "r²SCAN", "program": "dft", "energy_above_hull_meV_per_atom": 60, "magnetic_order": "none"}, "notes_on_the_results": {"notes": ["At Rh1, Rh2, Rh3 and Si, a coarser mesh of k-points may change the gradient by up to a quarter, or by 0.04 × 10²¹ V/m² where it is small.", "Where the asymmetry is near 1, Vzz's sign and axis say little."]}, "run_times": {"this_property": ["r²SCAN single point with electric field gradients, 2 runs (11 atoms): 6 s (480 k-points) and 16 s (864 k-points) on 16 vCPUs (AMD EPYC)."]}}